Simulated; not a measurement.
{"formula": "Ag2Ga2TeSe3", "space_group": "C2", "property": "Pockels effect", "method": {"name": "r²SCAN perturbation theory for χ⁽²⁾, the Raman tensors and the Born charges, and r²SCAN+rVV10 finite displacements for the vibrations at Γ, in a clamped cell at 0 K and at low optical frequency", "program": "The DFT code, with our own scripts for combining those by Veithen, Gonze and Ghosez's formula", "known_error": "In our tests on three crystals whose gaps in r²SCAN are under 1.5 eV, CdSe's r was 0.9 times the measured one, GaAs's 1.4 times, and CuCl's had the wrong sign."}, "notes": ["r is in Voigt's notation, with x along a, y along b and z normal to both. Symmetry gives the entries that aren't listed, and all change sign in the inverted crystal.", "Each largest value is over all polarisations of the light and directions of the field. The field's sense, which isn't given, is the one that makes r positive, and its parts' signs follow that.", "A field E changes the refractive index n by −n³rE/2.", "The electrons' and the ions' parts are given for the six largest entries only.", "The values leave out spin–orbit coupling.", "The remaining notes are on the crystal's structure and ground state.", "r²SCAN+rVV10 puts Cu's and Ag's filled d levels too high, so such a compound's gap is typically 0.6 to 1.1 eV too narrow, and can close."], "structure": {"cell": {"a": 12.629, "b": 6.01, "c": 6.144, "beta": 117.71}, "sites": [["Ag", "4c", 0.1343, 0, 0.8754], ["Ga", "4c", 0.1276, 0.4748, 0.3867], ["Te", "2a", 0, 0.7146, 0], ["Se", "2b", 0, 0.2561, 0.5], ["Se", "4c", 0.251, 0.2306, 0.286]], "relaxed_in": "r²SCAN+rVV10", "starting_structure": "a calculated one from the Materials Project"}, "values": {"largest_r_pm_per_V": 6.27, "largest_n3r_pm_per_V": 152, "largest_n3r_over_the_permittivity_along_the_field_pm_per_V": 13.7, "of_the_largest_r": {"light_polarised": "at θ = 42° from z and φ = 63° from x", "field": "at θ = 41° from z and φ = 66° from x", "electrons_part_pm_per_V": 5.4, "ions_part_pm_per_V": 0.86, "clamped_permittivity_along_the_field": 11.0, "vibrations_that_give_most": [{"frequency_cm-1": 160, "part_pm_per_V": 0.48, "kinetic_energy": "75% on Se and 22% on Ag"}, {"frequency_cm-1": 223, "part_pm_per_V": -0.29, "kinetic_energy": "44% on Ga, 43% on Se and 13% on Te"}, {"frequency_cm-1": 149, "part_pm_per_V": 0.22, "kinetic_energy": "88% on Se"}]}, "r_pm_per_V": {"r32": -4.08, "r43": -4.0, "r63": -3.17, "r52": -3.07, "r41": -2.83, "r12": 2.82, "r61": 2.21, "r22": -1.16}, "electrons_parts_pm_per_V": {"r32": -3.37, "r43": -3.43, "r63": -2.67, "r52": -2.64, "r41": -2.61, "r12": 2.02}, "ions_parts_pm_per_V": {"r32": -0.71, "r43": -0.57, "r63": -0.51, "r52": -0.43, "r41": -0.21, "r12": 0.8}, "refractive_indices_for_light_polarised": {"at θ = 81° from z and φ = 180° from x": 2.86, "along b": 2.881, "at θ = 9° from z and φ = 0° from x": 2.903}}, "ground_state": {"method": "r²SCAN+rVV10", "program": "dft", "energy_above_hull_meV_per_atom": 12, "magnetic_order": "none"}, "notes_on_the_results": {"notes": ["The electrons' response keeps r²SCAN's own gap, which is about 0.8 eV on its k-mesh, though a mesh can miss the band edges. The cell is clamped, as above its acoustic resonances, so the part that a piezoelectric strain adds is left out.", "The product n³r is largest for about the same light and field as r.", "The ratio of n³r to the clamped permittivity along the field is largest for about the same light and field as r."]}, "run_times": {"this_property": ["r²SCAN DFPT Raman tensors and χ⁽²⁾ with their ground state (8 atoms, 4×4×4 k-mesh, 7×7×7 k-mesh for the density and further k-points of its own for the field's response): 12 min on 16 vCPUs (AMD EPYC).", "r²SCAN+rVV10 finite-difference Γ-point phonons with their ground state (8 atoms, 120 k-points): 12 min on 4 vCPUs (Intel Xeon Platinum 8259CL).", "r²SCAN DFPT permittivity and Born charges with their ground state (8 atoms, 120 k-points, 7×7×7 k-mesh for the density and further k-points of its own for the field's response): 8.1 min on 4 vCPUs (AMD EPYC).", "Together these used 4.5 vCPU-hours."]}}